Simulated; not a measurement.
{"formula": "BaMn2O(PO4)2", "space_group": "C2", "property": "lattice thermal conductivity", "of": {"temperature_K": 300}, "method": {"name": "the phonons' Boltzmann equation with three-phonon, four-phonon and isotope scattering but none by spins, and wave-like tunnelling between branches, on forces from r²SCAN+U", "program": "The DFT code, phono3py 4.13 and FourPhonon 1.3, with our own scripts for the force constants", "known_error": "In our test of r²SCAN near 300 K on 44 crystals that are bonded in three dimensions, it lay typically 13% above single crystals' measured values and 50% above polycrystals', and one in ten was off by a factor of 2. None of those was a metal or a magnet, or held hydrogen."}, "notes": ["The crystal is taken as perfectly ordered, and any mixing of its elements on one kind of site, as in a solid solution, would usually lower the conductivity, and greatly if their masses differ widely.", "The conductivity is a mean over directions, for the perfect lattice as it is at 0 K, whether or not that survives to this temperature.", "The force constants were fitted to the forces in 142 randomly displaced supercells, with Born charges found by perturbation theory with PBEsol+U, on the crystal as relaxed in that, with a U of 3.9 eV on Mn.", "The forces are those of the ferromagnetic state that was calculated, at 0 K. Heat that the spins carry is left out, and so is their scattering of phonons. That scattering would lower the lattice's part, above all where the spins are disordered. In our test at 300 K, MnF₂, MnO and MnTe, and NiO and Fe₂O₃ with a U, came out at 0.7 to 1.4 times their measured conductivities, but Cr₂O₃ at 3.4 times.", "The strongest bonds set the cubic forces' share, which says little of a loosely held atom.", "The carriers' medians are weighted by the heat that each mode carries, and that of the free path needn't be the product of the other two. These medians follow whichever modes still carry the heat, so more scattering can raise them.", "The carriers' speed along a direction is only its part that way, and the figures that name no direction are of the mean.", "Branches are counted from the lowest at each wavevector.", "The phonons' mesh has 550 wavevectors, and a listed mode's share of the heat is that of all its equivalent wavevectors together. The modes nearest Γ also stand for the longer waves that the mesh misses, so their shares, and those of the lowest frequencies, depend on the mesh.", "Tunnelling between branches is in the conductivity, and is left out of the shares of the heat and of the medians.", "The grains' walls are taken to scatter every phonon. The values by axis within one grain have the bulk crystal's tunnelling.", "An element's sites are numbered in the order in which the structure lists them.", "The heat capacity and the diffusivity too are the vibrations' alone.", "Wavevectors q are in the reciprocal axes of the conventional cell.", "The remaining notes are on the crystal's structure and ground state.", "In our tests on oxides, the gap in r²SCAN with a U missed measured ones by 0.5 eV on average, and was about as often too wide as too narrow.", "r²SCAN+U can choose the wrong magnetic order, or give one to a crystal that really has none."], "caution": "The crystal's structure or ground state is in some doubt; see the notes after the results.", "values": {"conductivity_W_per_m_K": 2.7, "conductivity_by_axis_W_per_m_K": {"a": 4.2, "b": 2.8, "c": 1.2}, "principal_conductivities_W_per_m_K": [1.1, 2.8, 4.2], "isotopically_pure_conductivity_W_per_m_K": 2.7, "conductivity_in_100_nm_grains_W_per_m_K": 2.2, "conductivity_by_axis_within_one_100_nm_grain_W_per_m_K": {"a": 3.5, "b": 2.1, "c": 1.0}, "frequency_below_which_heat_is_carried_in_100_nm_grains_cm-1": {"50%": 63, "90%": 172}, "percent_of_heat_by_the_lowest_three_branches_in_100_nm_grains": 64, "lattice_thermal_diffusivity_mm2_per_s": 1.3, "isochoric_heat_capacity_MJ_per_m3_K": 2.12, "heat_carriers": {"median_free_path_nm": 14, "median_speed_km_per_s": 2.5, "median_lifetime_ps": 5.8, "percent_of_heat_capacity_that_carries_half_the_heat": 1.4}, "heat_carriers_along_the_best_direction": {"median_speed_km_per_s": 2.2, "median_lifetime_ps": 5.1, "percent_of_heat_capacity_that_carries_half_the_heat": 1.2}, "heat_carriers_along_the_worst_direction": {"median_speed_km_per_s": 1.4, "median_lifetime_ps": 6.9, "percent_of_heat_capacity_that_carries_half_the_heat": 0.46}, "frequency_below_which_heat_is_carried_cm-1": {"50%": 56, "90%": 155}, "percent_of_heat_by_frequency_cm-1": {"0 to 25": 11, "25 to 50": 32, "50 to 75": 26, "75 to 100": 7, "100 to 125": 7, "125 to 150": 6, "150 to 175": 3, "175 to 200": 1, "200 to 225": 2, "over 225": 5}, "percent_of_heat_by_branch": {"1": 26, "2": 25, "3": 20, "4": 3, "5": 5, "6": 3, "7 to 42": 18}, "modes_that_carry_the_most_heat": [{"branch": 3, "at": "q = (0, 1/11, 0)", "equivalent_wavevectors": 2, "frequency_cm-1": 32, "speed_km_per_s": 5.0, "lifetime_ps": 34, "percent_of_heat": 4.1}, {"branch": 3, "at": "q = (1/5, 0, 0)", "equivalent_wavevectors": 2, "frequency_cm-1": 47, "speed_km_per_s": 6.0, "lifetime_ps": 11, "percent_of_heat": 2.5}, {"branch": 2, "at": "q = (0, 1/11, 1/5)", "equivalent_wavevectors": 4, "frequency_cm-1": 33, "speed_km_per_s": 3.8, "lifetime_ps": 14, "percent_of_heat": 2.2}, {"branch": 3, "at": "q = (1/5, 1/11, 0)", "equivalent_wavevectors": 4, "frequency_cm-1": 56, "speed_km_per_s": 4.8, "lifetime_ps": 8.0, "percent_of_heat": 1.9}, {"branch": 1, "at": "q = (0, 1/11, 0)", "equivalent_wavevectors": 2, "frequency_cm-1": 13, "speed_km_per_s": 2.8, "lifetime_ps": 47, "percent_of_heat": 1.8}, {"branch": 2, "at": "q = (0, 1/11, 0)", "equivalent_wavevectors": 2, "frequency_cm-1": 24, "speed_km_per_s": 3.4, "lifetime_ps": 30, "percent_of_heat": 1.7}, {"branch": 2, "at": "q = (1/5, 1/11, 0)", "equivalent_wavevectors": 4, "frequency_cm-1": 32, "speed_km_per_s": 3.3, "lifetime_ps": 14, "percent_of_heat": 1.7}, {"branch": 2, "at": "q = (1/5, 1/11, −1/5)", "equivalent_wavevectors": 4, "frequency_cm-1": 36, "speed_km_per_s": 3.0, "lifetime_ps": 18, "percent_of_heat": 1.7}], "heat_capacity_weighted_anharmonic_linewidth_percent_of_frequency": 2.3, "cubic_forces_at_classical_thermal_displacements_percent_of_harmonic": 13, "four_phonon_percent_of_heat_carrying_phonons_scattering": 13, "tunnelling_percent_of_conductivity": 10}, "structure": {"cell": {"a": 8.942, "b": 4.941, "c": 8.478, "beta": 94.84}, "sites": [["Ba", "2a", 0, 0, 0], ["Mn", "4c", 0.1456, 0.4986, 0.6187], ["P", "4c", 0.1659, 0.4821, 0.2549], ["O", "2b", 0, 0.6779, 0.5], ["O", "4c", 0.0061, 0.4435, 0.7853], ["O", "4c", 0.2126, 0.3465, 0.4185], ["O", "4c", 0.2009, 0.787, 0.2568], ["O", "4c", 0.2527, 0.8309, 0.8671]], "relaxed_in": "r²SCAN+U (U = 1.7 eV on Mn)", "starting_structure": "a calculated one from the Materials Project"}, "ground_state": {"method": "r²SCAN+U", "program": "dft", "energy_above_hull_meV_per_atom": 30, "magnetic_order": "ferromagnetic", "kind_of_order_is_decided_in_this_method": false}, "notes_on_the_results": {"notes": ["The direction of the lowest principal value lies 6° from the normal to a and b.", "The conductivity would be 15% higher without four-phonon scattering, and 2% lower in the relaxation-time approximation.", "Our own correction for the longest sound waves, which phono3py's mesh samples poorly, gives 12% of the conductivity.", "Tunnelling isn't calculated again for the mean values without four-phonon scattering, with one isotope of each element and in grains, but is held at 0.27 W/(m K).", "By the fitted force constants, the lowest optical mode at Γ is 80 cm⁻¹, with 48% of its kinetic energy on O (25% on O5), 29% on Mn and 17% on Ba; and the lowest mode of the waves that double the cell, at q = (1/2, 1/2, 0), is 41 cm⁻¹, with 44% of its kinetic energy on O (16% on O2 and 11% on O4), 32% on Mn and 16% on Ba.", "A separate calculation of its harmonic spectrum, by frozen waves, found no imaginary mode at its own wavevectors.", "The remaining notes are on the crystal's structure and ground state.", "The magnetic order is undecided, since the lowest states are too close to rank with confidence."]}, "run_times": {"this_property": ["Drawing of randomly displaced supercells: 2 s on 4 vCPUs (AMD EPYC).", "r²SCAN+U single point, 146 runs (spin-polarised): from 12 s (42 atoms, 2×2×2 k-mesh) to 1.7 min (70 atoms, 8 k-points) on 16 vCPUs, summing to 71 min.", "PBEsol+U single point, 4 runs (14 atoms, spin-polarised): from 11 s (30 k-points, light settings) to 15 s (48 k-points) on 4 vCPUs (AMD EPYC), summing to 52 s.", "PBEsol+U single point (14 atoms, 240 k-points, spin-polarised): 14 s on 16 vCPUs (AMD EPYC).", "PBEsol+U search for the lowest filling of the orbitals, 2 runs (14 atoms, 18 k-points, spin-polarised, light settings): 9 s each on 4 vCPUs (AMD EPYC).", "PBEsol+U relaxation (14 atoms, 48 k-points, spin-polarised, 7 steps): 16 s on 16 vCPUs (AMD EPYC).", "PBEsol+U single point with band energies, 3 runs (14 atoms, 240 k-points, spin-polarised): from 15 s (bands at 21 k-points) to 32 s (bands at 107 k-points) on 16 vCPUs (AMD EPYC), summing to 64 s.", "PBEsol+U DFPT permittivity and Born charges with their ground state (14 atoms, 120 k-points, 240-point k-mesh for the field's response in a reduced basis, 336-point k-mesh for the sum of the electric susceptibility, spin-polarised): 4.2 min on 16 vCPUs (AMD EPYC).", "phono3py and FourPhonon, phonon Boltzmann transport with three-phonon scattering and randomly sampled four-phonon processes, after a fit of force constants to given forces (14 atoms, 550 three-phonon q-points): 7.3 min on 16 vCPUs (AMD EPYC).", "Together these used 22 vCPU-hours."]}}